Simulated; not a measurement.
{"material": "amorphous Al₁O₀.₆N₀.₆ on GaN", "family": "amorphous insulators on GaN and silicon carbide", "design": {"channel": "GaN", "host": "Al", "guest": null, "share": 0.5, "nitrogen": 0.5}, "what": "one cell of amorphous Al₁O₀.₆N₀.₆", "formula": "Al60N36O36", "method": "Quenched from the melt with the learned potential PET-MAD, which also gave the vibrations, and relaxed with its cell in r²SCAN (our DFT code). The gap with vibrations is from one snapshot, so its difference from the gap at rest is noisy. A gap is at Γ. It passes over one filled level for every 20 anions, and up to as many empty ones that are spread over fewer than ten atoms. Our DFT code is version 0.2.0, and VASP is version 6.6.1, in our patched build r10. PET-MAD gives forces in two ways, as the gradient of its energy and by a quicker direct prediction, which needn't agree with it. This cell was quenched with the gradient, and the glasses in the method's own check against measurements with the direct forces. The optical permittivity is from r²SCAN in VASP.", "check_against_measurements": {"summary": "Barriers for holes were compared with 18 photoemission values from three groups, mostly of simple oxides on GaN. A change of insulator within one group's values was 0.63 eV off, against 1.03 eV for predicting no change, but among the metal oxides alone it was hardly better than predicting no change. Barriers for electrons failed the same check (1.6 eV off, no better than no change), and oxynitrides, the interface's own dipole and the other properties are unchecked.", "properties": {"barrier for holes": {"bar": "missed, with an error in a change of 0.63 eV, where 0.5 was allowed and predicting no change gives 1.03", "least_change_taken_as_resolved": "0.65 eV"}}, "failed": {"barrier for electrons": "an error in a change of 1.63 eV, against a bar of 0.50 and 1.60 for predicting no change"}}, "known_limit": "Against 12 measured cases on GaN and SiC, ten of this method's conduction edges were within about 0.8 eV, as often high as low. MgO's was about 3 eV too low, and that of an oxide of Al and Ti 1.5 eV too high. So a change in the barrier for electrons between insulators was no better than predicting none.", "caveats": ["By our own rule, a cell is partly crystallised if its cations' strongest Bragg peak is over half a perfect crystal's. Glassy ones have 0.15 to 0.4 of it, and some lie between.", "The hybrid's gaps of these glasses can miss those of real films by about 2 eV either way. Silica's is 9.9 eV against a measured 8.9 (Afanas'ev and Stesmans, 2000), and MgO's barriers on GaN are 2.3 eV for holes and 0.1 for electrons, against a measured 1.2 and 2.8 (Supardan and colleagues, 2019)."], "quench_ps": 14.1, "partly_crystallised": false, "density_g_cm3": 3.03, "optical_permittivity_zz": 3.481, "gap_ev": {"r2scan": 3.645, "hse06": 4.477, "dielectric_dependent_pbe0": 5.529, "dielectric_dependent_pbe0_with_vibrations": 5.263}, "cations": {"Al": {"anions_around": 4.2, "median_bond_angstrom": 1.861}}, "largest_force_left_ev_angstrom": 0.03, "structure_from_learned_potential": {"lattice_angstrom": [[11.402, 0.0, 0.0], [0.0, 11.402, 0.0], [0.0, 0.0, 11.402]], "sites_fractional": [["Al", 0.5675, 0.4898, 0.8337], ["O", 0.352, 0.2887, 0.4957], ["Al", 0.8674, 0.2782, 0.5833], ["Al", 0.9437, 0.7805, 0.794], ["N", 0.6683, 0.5962, 0.5559], ["O", 0.585, 0.1511, 0.8541], ["Al", 0.0931, 0.4889, 0.677], ["N", 0.0557, 0.8747, 0.119], ["N", 0.247, 0.6671, 0.2137], ["O", 0.9534, 0.3141, 0.4375], ["Al", 0.2862, 0.458, 0.1335], ["Al", 0.5634, 0.072, 0.9941], ["Al", 0.0802, 0.5797, 0.9395], ["O", 0.4881, 0.9211, 0.338], ["O", 0.9542, 0.6857, 0.2925], ["O", 0.8262, 0.0576, 0.9002], ["Al", 0.4392, 0.1598, 0.5074], ["Al", 0.5487, 0.7863, 0.2945], ["N", 0.5475, 0.3666, 0.9372], ["N", 0.5622, 0.0589, 0.5403], ["Al", 0.1973, 0.3888, 0.8768], ["Al", 0.9735, 0.2958, 0.8447], ["Al", 0.2879, 0.2839, 0.639], ["N", 0.455, 0.0545, 0.1105], ["Al", 0.4077, 0.6507, 0.2018], ["Al", 0.9811, 0.7637, 0.0227], ["Al", 0.9927, 0.5536, 0.2089], ["N", 0.3348, 0.0221, 0.508], ["O", 0.6533, 0.4143, 0.1355], ["O", 0.683, 0.1617, 0.0497], ["Al", 0.7679, 0.93, 0.9909], ["Al", 0.974, 0.9618, 0.2306], ["N", 0.71, 0.5436, 0.8906], ["N", 0.3735, 0.311, 0.15], ["Al", 0.5077, 0.8476, 0.8416], ["N", 0.1346, 0.3453, 0.5959], ["N", 0.2233, 0.1344, 0.7052], ["N", 0.8038, 0.1542, 0.4943], ["N", 0.006, 0.5496, 0.557], ["Al", 0.1692, 0.972, 0.0579], ["N", 0.2444, 0.6774, 0.4676], ["O", 0.8588, 0.7, 0.4803], ["N", 0.821, 0.973, 0.1437], ["O", 0.1513, 0.9302, 0.3187], ["N", 0.0744, 0.0655, 0.5168], ["Al", 0.5004, 0.3998, 0.087], ["Al", 0.1885, 0.7238, 0.606], ["Al", 0.7356, 0.4237, 0.2684], ["O", 0.4491, 0.1959, 0.6797], ["O", 0.2124, 0.5944, 0.6998], ["Al", 0.8814, 0.8478, 0.5321], ["Al", 0.2178, 0.8315, 0.8503], ["Al", 0.2165, 0.1349, 0.8632], ["N", 0.9468, 0.1955, 0.7118], ["Al", 0.7375, 0.1884, 0.905], ["Al", 0.7575, 0.9431, 0.2908], ["Al", 0.8422, 0.5795, 0.5923], ["O", 0.7846, 0.2641, 0.2563], ["N", 0.3693, 0.7879, 0.9201], ["Al", 0.4593, 0.2826, 0.8208], ["O", 0.7001, 0.8014, 0.3016], ["Al", 0.4027, 0.6689, 0.4879], ["N", 0.0821, 0.7419, 0.8804], ["O", 0.1899, 0.9839, 0.9056], ["N", 0.9817, 0.1289, 0.2653], ["Al", 0.9408, 0.0863, 0.4224], ["Al", 0.0215, 0.6629, 0.4416], ["O", 0.0509, 0.7925, 0.5335], ["O", 0.1967, 0.1218, 0.0933], ["N", 0.811, 0.4169, 0.6464], ["Al", 0.6565, 0.433, 0.5921], ["Al", 0.0888, 0.1843, 0.629], ["O", 0.6183, 0.7605, 0.767], ["Al", 0.4689, 0.9367, 0.4911], ["Al", 0.6024, 0.5483, 0.4117], ["N", 0.2148, 0.8657, 0.687], ["N", 0.03, 0.4561, 0.8243], ["O", 0.2854, 0.8946, 0.1207], ["O", 0.8877, 0.447, 0.246], ["O", 0.1175, 0.2524, 0.901], ["O", 0.4269, 0.5488, 0.5762], ["Al", 0.2314, 0.5795, 0.3447], ["Al", 0.124, 0.1901, 0.2129], ["N", 0.8435, 0.802, 0.9296], ["Al", 0.6917, 0.2167, 0.3876], ["N", 0.6681, 0.077, 0.2968], ["Al", 0.3102, 0.9995, 0.667], ["Al", 0.3436, 0.2912, 0.3279], ["N", 0.5953, 0.9183, 0.9628], ["Al", 0.8055, 0.6929, 0.3331], ["Al", 0.0801, 0.9309, 0.6136], ["Al", 0.6311, 0.7457, 0.6092], ["O", 0.4642, 0.183, 0.3475], ["Al", 0.9428, 0.3008, 0.2754], ["N", 0.2243, 0.509, 0.98], ["O", 0.4402, 0.5785, 0.8261], ["Al", 0.5122, 0.0613, 0.2634], ["Al", 0.3615, 0.6155, 0.9575], ["O", 0.2945, 0.4439, 0.3037], ["Al", 0.2036, 0.0429, 0.4128], ["Al", 0.7141, 0.0288, 0.5502], ["Al", 0.3569, 0.521, 0.7063], ["O", 0.0779, 0.3342, 0.1984], ["N", 0.6493, 0.3798, 0.4217], ["N", 0.4863, 0.647, 0.3494], ["O", 0.0837, 0.5247, 0.3487], ["Al", 0.1877, 0.8166, 0.215], ["Al", 0.058, 0.4211, 0.472], ["O", 0.4518, 0.9639, 0.7442], ["Al", 0.7669, 0.1266, 0.1748], ["N", 0.8892, 0.9331, 0.3863], ["O", 0.7239, 0.8683, 0.5565], ["O", 0.5625, 0.3983, 0.7089], ["O", 0.2288, 0.1757, 0.3259], ["N", 0.4265, 0.5428, 0.0904], ["Al", 0.3495, 0.1723, 0.0769], ["N", 0.8574, 0.6514, 0.7385], ["O", 0.4892, 0.7771, 0.1546], ["N", 0.9358, 0.9133, 0.6873], ["Al", 0.7436, 0.696, 0.85], ["O", 0.7198, 0.0589, 0.703], ["O", 0.3545, 0.1856, 0.9197], ["Al", 0.706, 0.4114, 0.9865], ["Al", 0.5579, 0.0816, 0.7093], ["Al", 0.4298, 0.8842, 0.06], ["O", 0.4902, 0.7923, 0.5474], ["N", 0.3188, 0.3753, 0.7689], ["Al", 0.8433, 0.4847, 0.7999], ["Al", 0.8694, 0.0495, 0.7494], ["N", 0.9875, 0.6083, 0.0636], ["N", 0.8237, 0.3253, 0.9072], ["O", 0.7142, 0.5756, 0.3043]]}, "structure_after_r2scan": {"lattice_angstrom": [[11.556, -0.032, -0.183], [-0.032, 11.169, 0.134], [-0.183, 0.134, 11.466]], "sites_fractional": [["Al", 0.5657, 0.4922, 0.8346], ["O", 0.3512, 0.293, 0.4927], ["Al", 0.8681, 0.2751, 0.5826], ["Al", 0.9436, 0.7783, 0.7942], ["N", 0.6688, 0.5938, 0.5543], ["O", 0.5844, 0.1541, 0.8497], ["Al", 0.0913, 0.4881, 0.6769], ["N", 0.052, 0.8785, 0.1205], ["N", 0.2478, 0.6684, 0.2125], ["O", 0.9546, 0.3087, 0.438], ["Al", 0.2887, 0.4616, 0.1325], ["Al", 0.5626, 0.0739, 0.9918], ["Al", 0.0815, 0.5774, 0.9407], ["O", 0.4846, 0.9227, 0.3414], ["O", 0.949, 0.6845, 0.2913], ["O", 0.8324, 0.0562, 0.9004], ["Al", 0.4387, 0.1635, 0.5069], ["Al", 0.5462, 0.7882, 0.2992], ["N", 0.5446, 0.3665, 0.9398], ["N", 0.5631, 0.0619, 0.5421], ["Al", 0.1999, 0.389, 0.8753], ["Al", 0.9769, 0.2939, 0.844], ["Al", 0.2918, 0.2853, 0.637], ["N", 0.4573, 0.0538, 0.1078], ["Al", 0.406, 0.6515, 0.2053], ["Al", 0.984, 0.7629, 0.0221], ["Al", 0.9935, 0.5508, 0.2096], ["N", 0.3361, 0.0236, 0.5096], ["O", 0.6538, 0.4121, 0.1344], ["O", 0.6854, 0.1649, 0.0416], ["Al", 0.7686, 0.9281, 0.9909], ["Al", 0.9665, 0.963, 0.2268], ["N", 0.7094, 0.5405, 0.891], ["N", 0.3726, 0.3121, 0.1488], ["Al", 0.51, 0.8463, 0.8442], ["N", 0.1385, 0.3471, 0.5963], ["N", 0.2264, 0.1339, 0.7022], ["N", 0.8064, 0.1481, 0.4944], ["N", 0.9991, 0.5441, 0.5558], ["Al", 0.1621, 0.9764, 0.0556], ["N", 0.2521, 0.679, 0.4671], ["O", 0.8567, 0.6995, 0.4789], ["N", 0.8161, 0.9737, 0.1451], ["O", 0.16, 0.9276, 0.3224], ["N", 0.0766, 0.0662, 0.5157], ["Al", 0.4998, 0.4011, 0.087], ["Al", 0.1931, 0.7259, 0.6001], ["Al", 0.7362, 0.4229, 0.2676], ["O", 0.4468, 0.1979, 0.6766], ["O", 0.2096, 0.5962, 0.6985], ["Al", 0.8796, 0.8483, 0.5304], ["Al", 0.2159, 0.8321, 0.8508], ["Al", 0.22, 0.1344, 0.8579], ["N", 0.9525, 0.1942, 0.7111], ["Al", 0.7398, 0.1845, 0.8966], ["Al", 0.7559, 0.9444, 0.2922], ["Al", 0.8408, 0.5762, 0.593], ["O", 0.7855, 0.2622, 0.258], ["N", 0.3699, 0.7918, 0.9215], ["Al", 0.4618, 0.2824, 0.8197], ["O", 0.6957, 0.8024, 0.3048], ["Al", 0.4074, 0.6652, 0.4904], ["N", 0.0813, 0.7431, 0.8827], ["O", 0.1841, 0.9848, 0.9044], ["N", 0.9834, 0.1297, 0.264], ["Al", 0.9429, 0.0868, 0.4208], ["Al", 0.0135, 0.6613, 0.4411], ["O", 0.0529, 0.7892, 0.5335], ["O", 0.1954, 0.1259, 0.0953], ["N", 0.8091, 0.4113, 0.6475], ["Al", 0.6552, 0.4288, 0.5959], ["Al", 0.0914, 0.1854, 0.6278], ["O", 0.6188, 0.7592, 0.7676], ["Al", 0.4674, 0.9381, 0.4923], ["Al", 0.607, 0.5454, 0.4092], ["N", 0.2153, 0.8652, 0.6875], ["N", 0.0354, 0.4543, 0.8244], ["O", 0.2801, 0.8979, 0.1163], ["O", 0.8858, 0.4487, 0.2496], ["O", 0.1218, 0.2485, 0.8983], ["O", 0.4275, 0.5494, 0.5885], ["Al", 0.2309, 0.5814, 0.3452], ["Al", 0.1224, 0.1945, 0.2111], ["N", 0.8459, 0.801, 0.9285], ["Al", 0.6939, 0.2136, 0.3878], ["N", 0.6646, 0.0784, 0.2934], ["Al", 0.3122, 0.9992, 0.6662], ["Al", 0.3419, 0.2924, 0.3257], ["N", 0.6006, 0.92, 0.9601], ["Al", 0.8038, 0.694, 0.331], ["Al", 0.0797, 0.9297, 0.6142], ["Al", 0.6321, 0.7435, 0.6113], ["O", 0.4593, 0.1822, 0.3471], ["Al", 0.9422, 0.2994, 0.2745], ["N", 0.228, 0.5102, 0.9782], ["O", 0.4394, 0.5822, 0.8295], ["Al", 0.5094, 0.0631, 0.2633], ["Al", 0.3634, 0.6181, 0.9585], ["O", 0.2937, 0.4462, 0.2994], ["Al", 0.204, 0.0433, 0.4145], ["Al", 0.7128, 0.0295, 0.5577], ["Al", 0.3519, 0.5252, 0.7115], ["O", 0.0718, 0.341, 0.1975], ["N", 0.6513, 0.3759, 0.4213], ["N", 0.4865, 0.6437, 0.353], ["O", 0.0849, 0.5272, 0.3528], ["Al", 0.1888, 0.8201, 0.2164], ["Al", 0.0572, 0.4193, 0.4729], ["O", 0.4538, 0.9629, 0.7431], ["Al", 0.76, 0.1286, 0.1722], ["N", 0.89, 0.9321, 0.3836], ["O", 0.7257, 0.8681, 0.5596], ["O", 0.5673, 0.395, 0.7148], ["O", 0.2254, 0.1796, 0.3263], ["N", 0.4283, 0.5466, 0.0935], ["Al", 0.3479, 0.1722, 0.0758], ["N", 0.8552, 0.6484, 0.7391], ["O", 0.4856, 0.7814, 0.1593], ["N", 0.9368, 0.9127, 0.6843], ["Al", 0.746, 0.6946, 0.8496], ["O", 0.7217, 0.0667, 0.7074], ["O", 0.3566, 0.1802, 0.9193], ["Al", 0.7035, 0.4041, 0.9869], ["Al", 0.5572, 0.0837, 0.7081], ["Al", 0.4215, 0.8857, 0.0606], ["O", 0.4931, 0.7914, 0.5488], ["N", 0.3201, 0.3743, 0.7707], ["Al", 0.8358, 0.4783, 0.8022], ["Al", 0.873, 0.0486, 0.7505], ["N", 0.993, 0.6042, 0.0636], ["N", 0.8256, 0.3248, 0.9031], ["O", 0.7125, 0.5752, 0.3024]]}, "run_times": ["r²SCAN and HSE06 on the channel's crystal in our DFT code (4 atoms): 11 s on 16 vCPUs (Intel Xeon).", "melt and quench of the insulator on the channel with PET-MAD, 10 runs (316 atoms): 770 to 1,393 s each on 16 vCPUs (AMD EPYC, Intel Xeon).", "r²SCAN relaxation of the stack in our DFT code, 10 runs (406 atoms): 304 to 527 s each on 16 vCPUs (AMD EPYC, Intel Xeon).", "melt, quench and vibrations of the glass with PET-MAD, on its energy's gradient, 6 runs (132 atoms): 3,663 to 5,017 s each on 4 vCPUs (Intel Xeon).", "r²SCAN relaxation of the glass in our DFT code, 6 runs (132 atoms): 74 to 415 s each on 16 vCPUs (AMD EPYC, Intel Xeon).", "levels of the glass in our DFT code, once with HSE06 and twice with dielectric-dependent PBE0, 6 runs (132 atoms): 124 to 283 s each on 16 vCPUs (AMD EPYC)."]}